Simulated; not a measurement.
{"step": "Hf(NH)Br2* → Hf(HBr)NBr*", "face": "HfN(100)", "about": "Part of a network of reactions for the thermal atomic layer deposition of HfN on itself. The slab was cut from the crystal at rev-vdW-DF2's lattice (a = 4.529 Å), and is 6.9 Å thick, with its lowest 50% of atoms held and Hf and N outermost. In rev-vdW-DF2 it had the lowest surface energy of 6 endings with the film's own formula, of 6 low-index faces that aren't polar, each in its smallest cell. In rev-vdW-DF2's tests of this slab with Cl, CO and an adatom, a finer k-mesh than the energies' moved an energy of adsorption by up to 0.02 eV (1.1%), a wider cell (where the site was the same) by 0.01 eV (0.6%), and more held layers by 0.07 eV (3.0%), where the percentages are of those energies' mean size. Its low work function can bring the program's warning of density in the vacuum, but 7.5 Å more vacuum moved the energies of NH₃, NH₂ and Br by at most 0.001 eV (0.1% of their binding). Vibrations are taken on a rigid slab, so by the reduced mass the stretch of a bond to one of its N, other than H's, can be a quarter or more too low.", "method": "Plane-wave PAW DFT in our DFT code. rev-vdW-DF2 made the structures and vibrations, from starts that learned potentials proposed, and r²SCAN+rVV10, optB88-vdW and RPBE are single points on those structures. optB88-vdW is close kin to rev-vdW-DF2, so their agreement shows little, and RPBE has no dispersion, so it binds large fragments too weakly. A star marks what is adsorbed. Each fragment is alone in its cell on a clean face, where a film that grows is crowded and rough. Energies are electronic, with no zero-point energy unless they say so. The slab is Hf40N40, with its lowest 40 atoms held, in a cell of 1.03 nm² by 22.5 Å, with a dipole correction. Its k-mesh is 2×2 shifted for structures and 3×3 for energies, which are extrapolated from a Gaussian smearing of 0.2 eV. Each energy had a search for lower electronic states. rev-vdW-DF2's also tested for a magnet, and the other methods have spin only where it found one. Wavenumbers are with the slab held still, so by the reduced mass the stretch of a bond to one of its atoms is too low, by up to about half where that atom is much the lighter. Reactants and products are each at their lowest found, and apart, from runs that aren't among those timed here. Atoms count as bonded within 1.22 times the sum of their covalent radii plus 0.1 Å, and hollows of different stacking aren't told apart.", "search": "The learned potential PET-MAD began 36 scans and 80 guesses with the bonds half made, and refined the lowest. DFT tried 1 of the lowest paths, and a lower one may exist. Moves between sites and conformers are taken to be faster than the step. One calculator jumped between all these structures, which is the likely cause of any warning on its trajectory's energy.", "known_errors": ["Against 15 barriers of small molecules on Ru, Rh, Ir and NiAl, derived from measurements (three are those of functionals that match molecular beams, one of them RPBE), the mean absolute error was 0.41 eV (46% of the mean size) in rev-vdW-DF2, 0.50 (55%) in r²SCAN+rVV10, 0.35 (39%) in optB88-vdW and 0.16 (18%) in RPBE. On average rev-vdW-DF2 put the 7 from the gas 0.56 eV (77%) too low, the 5 splittings on the surface 0.29 eV (31%) too low and the 3 recombinations 0.28 eV (22%) too high. In rev-vdW-DF2, 29 differences between them of over 0.2 eV (0.87 on average) were 58% off, and 86% had the right sign. So rev-vdW-DF2 missed our pass mark (0.2 eV and 25%, with differences under 50% off and 85% right in sign). RPBE met it. Trends between faces are barely tested. No measured case had a halogen, a precursor or a large ligand, or was on Mo or a silicide.", "In all 26 whole reactions that were checked against tabulated enthalpies (of metal halides, carbonyls and RuO₄), all four methods put the way from the gaseous precursor to the film too far uphill, by a mean 1.6 to 1.9 eV a molecule (47% to 57% of the mean size). Their spread doesn't show this error, and how it's shared among the steps is unknown.", "A random 162 steps were searched again on PET-MAD alone, about three times as hard and from another seed. In rev-vdW-DF2 its top was over 0.1 eV lower (about 14% of a typical barrier) in 24, and that much higher in 11. Only 10 of the lower ones were converged saddles that lead to the products, and those were at most 0.5 eV lower.", "As a test of the program alone, VASP made r²SCAN+rVV10 single points on the same structures for 1099 steps of smaller fragments without spin. Its barriers differed from our DFT code's by a mean 0.004 eV (0.6% of their mean size), and by at most 0.03."], "outcome": "On the lowest proposed path DFT couldn't converge this step's saddle, so the barrier is only an estimate, which may be too high or too low. The top is no stationary point: DFT relaxed it with its reacting coordinates held where PET-MAD's path was highest, and with springs on any other bond within the adsorbate that was about to part. ", "reaction_energy_eV": {"rev-vdW-DF2": 2.93, "r²SCAN+rVV10": 3.12, "optB88-vdW": 2.91, "RPBE": 2.71, "range": "0.41 eV, 14% of their mean size (0.21 eV without RPBE)", "signs": "agree"}, "in_rev-vdW-DF2": {"apart": {"Hf(NH)Br2*": "Hf to 4 Hf and 1 N; Br to 1 Hf (×2); N to 1 Hf", "Hf(HBr)NBr*": "Hf to 4 Hf and 1 N; Br to 1 Hf; N to 1 Hf"}, "at_the_top": {"bonds_to_the_slab_Å": {"Hf1–N(s)": [2.1], "Hf1–Hf(s)": [2.98, 3.01, 3.26, 3.42], "Br2–Hf(s)": [3.04], "Br3–Hf(s)": [2.85], "N4–Hf(s)": [1.98]}, "own_bonds_Å": {"Hf1–Br2": 3.21, "Hf1–Br3": 2.76, "Hf1–N4": 1.91, "Br2–H5": 1.42}, "bader_charge_e": -0.8, "bader_charges_e": {"Hf1": 1.43, "Br2": -0.2, "Br3": -0.72, "N4": -1.47, "H5": 0.17}, "work_function_eV": {"clean": 2.87, "with_it": 3.5}, "d_band_centre_of_the_bonded_atoms_when_clean_eV": 1.44, "largest_move_of_a_slab_atom_Å": 0.38, "wavenumbers_cm-1": "468i 205i 38 49 54 78 85 90 105 139 179 200 607 716 2524", "structure_Å": "Hf1 0.00 0.00 2.12; Br2 2.75 -1.46 2.91; Br3 1.48 2.24 2.78; N4 -0.66 -1.79 2.17; H5 1.79 -2.49 3.07; Hf(s) 1.33 2.04 -0.05; Hf(s) 2.37 -1.11 -0.09; Hf(s) -1.86 1.00 -0.03; Hf(s) -0.79 -2.17 0.23; N(s) 0.27 -0.06 0.04"}}, "run_times": ["a search for a fragment's poses with the learned potential PET-MAD (85 atoms): 314 s on 16 vCPUs (Intel Xeon).", "a search for a step's saddles with the learned potential PET-MAD (85 atoms): 1,225 s on 16 vCPUs (Intel Xeon).", "rev-vdW-DF2 search for a saddle and its ends in our DFT code, with the learned potential PET-MAD choosing the steps (85 atoms): 1,069 s on 16 vCPUs (Intel Xeon).", "rev-vdW-DF2 relaxation of a slab in our DFT code (80 atoms): 41 s on 16 vCPUs (AMD EPYC).", "rev-vdW-DF2 single point on a slab in our DFT code, with a search for lower electronic states, 3 runs (80 to 85 atoms): 29 to 587 s each on 16 vCPUs (AMD EPYC, Intel Xeon).", "r²SCAN+rVV10 single point on a slab in our DFT code, with a search for lower electronic states, 2 runs (80 to 85 atoms): 292 to 399 s each on 16 vCPUs (AMD EPYC, Intel Xeon).", "optB88-vdW single point on a slab in our DFT code, with a search for lower electronic states, 2 runs (80 to 85 atoms): 98 to 164 s each on 16 vCPUs (Intel Xeon).", "RPBE single point on a slab in our DFT code, with a search for lower electronic states, 2 runs (80 to 85 atoms): 51 to 57 s each on 16 vCPUs (AMD EPYC).", "rev-vdW-DF2 force constants of an adsorbate by finite differences in our DFT code (85 atoms): 866 s on 16 vCPUs (AMD EPYC)."]}